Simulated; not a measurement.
{"formula": "K2ZnF4", "space_group": "I4/mmm", "property": "electric field gradients and quadrupole couplings", "method": {"name": "r²SCAN", "program": "dft", "known_error": "In our tests on 74 crystals, 83 quadrupole couplings of various elements lay typically 10% from the measured ones, and within 25% four times in five, though small ones can be far off."}, "notes": ["The gradients are for atoms at rest. Vzz is the tensor's principal value of largest size. A coupling is the size of eQVzz/h, for the isotope's tabulated quadrupole moment Q (Stone, IAEA, INDC(NDS)-0833, 2021). A site's number counts its element's sites in the structure's order.", "The remaining notes are on the crystal's structure and ground state.", "The gap of a halide in r²SCAN is typically 25 to 35% too narrow, by our tests."], "values": {"sites": {"K": {"Vzz_1e21_V_per_m2": -0.86, "asymmetry": 0.0, "isotope": "39K", "quadrupole_coupling_size_MHz": 1.25, "highest_NQR_line_MHz": 0.625}, "Zn": {"Vzz_1e21_V_per_m2": -1.88, "asymmetry": 0.0, "Vzz_axis": "along c (towards a neighbouring F)", "isotope": "67Zn", "quadrupole_coupling_size_MHz": 5.55, "highest_NQR_line_MHz": 1.66}, "F1": {"Vzz_1e21_V_per_m2": 8.67, "asymmetry": 0.07}, "F2": {"Vzz_1e21_V_per_m2": 4.89, "asymmetry": 0.0}}}, "structure": {"cell": {"a": 4.047, "c": 13.049}, "sites": [["K", "4e", 0, 0, 0.3549], ["Zn", "2a", 0, 0, 0], ["F", "4c", 0, 0.5, 0], ["F", "4e", 0, 0, 0.1548]], "relaxed_in": "r²SCAN", "starting_structure": "a measured one from the Crystallography Open Database"}, "ground_state": {"method": "r²SCAN", "program": "dft", "energy_above_hull_meV_per_atom": 0, "magnetic_order": "none"}, "run_times": {"this_property": ["r²SCAN single point with electric field gradients (7 atoms, 400 k-points): 3 s on 4 vCPUs (AMD EPYC)."]}}